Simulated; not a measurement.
{"formula": "CaZn11", "space_group": "I4_1/amd", "property": "Raman spectrum", "method": {"name": "harmonic modes at Γ, from force constants by perturbation theory in r²SCAN", "program": "The DFT code, with our own scripts for the modes and their symmetries", "known_error": "In our tests on 8 metals, half of 23 measured Raman lines were met within 2.1%, but three were 13 to 15% off."}, "notes": ["The lines' areas aren't calculated.", "The k-points can move a metal's low modes far: in our tests a denser mesh raised one by half in one metal, and made a large imaginary one real in another."], "caution": "Some of these results are doubtful; see the notes after them.", "structure": {"origin_choice": 2, "cell": {"a": 10.511, "c": 6.728}, "sites": [["Ca", "4a", 0, 0.75, 0.125], ["Zn", "4b", 0, 0.25, 0.375], ["Zn", "8d", 0, 0, 0.5], ["Zn", "32i", 0.1217, 0.0441, 0.1792]], "relaxed_in": "r²SCAN", "starting_structure": "a calculated one from the Materials Project"}, "values": {"lines_allowed_by_symmetry": 19, "strongest_line_cm-1": null, "strongest_line_percent_of_area": null, "strongest_line_efficiency_1e-9_per_cm_per_sr": null, "total_efficiency_1e-9_per_cm_per_sr": null, "lines": [{"frequency_cm-1": 84, "symmetry": "B1g", "kinetic_energy_and_motion": "Zn 96%"}, {"frequency_cm-1": 85, "symmetry": "B2g", "kinetic_energy_and_motion": "Zn 100%"}, {"frequency_cm-1": 94, "symmetry": "Eg", "kinetic_energy_and_motion": "Zn 100%"}, {"frequency_cm-1": 98, "symmetry": "Eg", "kinetic_energy_and_motion": "Zn 96%"}, {"frequency_cm-1": 116, "symmetry": "A1g", "kinetic_energy_and_motion": "Zn 100%"}, {"frequency_cm-1": 117, "symmetry": "Eg", "kinetic_energy_and_motion": "Zn 82%, Ca 18%"}, {"frequency_cm-1": 118, "symmetry": "B1g", "kinetic_energy_and_motion": "Zn 84%, Ca 16%"}, {"frequency_cm-1": 124, "symmetry": "Eg", "kinetic_energy_and_motion": "Zn 99%"}, {"frequency_cm-1": 124, "symmetry": "B2g", "kinetic_energy_and_motion": "Zn 100%"}, {"frequency_cm-1": 139, "symmetry": "Eg", "kinetic_energy_and_motion": "Zn 78%, Ca 22%"}, {"frequency_cm-1": 159, "symmetry": "B1g", "kinetic_energy_and_motion": "Zn 72%, Ca 28%"}, {"frequency_cm-1": 160, "symmetry": "Eg", "kinetic_energy_and_motion": "Zn 81%, Ca 19%"}, {"frequency_cm-1": 173, "symmetry": "B2g", "kinetic_energy_and_motion": "Zn 100%"}, {"frequency_cm-1": 177, "symmetry": "B1g", "kinetic_energy_and_motion": "Zn 55%, Ca 45%"}, {"frequency_cm-1": 177, "symmetry": "Eg", "kinetic_energy_and_motion": "Zn 65%, Ca 35%"}, {"frequency_cm-1": 179, "symmetry": "A1g", "kinetic_energy_and_motion": "Zn 100%"}, {"frequency_cm-1": 207, "symmetry": "Eg", "kinetic_energy_and_motion": "Zn 99%"}, {"frequency_cm-1": 209, "symmetry": "B1g", "kinetic_energy_and_motion": "Zn 93%"}, {"frequency_cm-1": 212, "symmetry": "A1g", "kinetic_energy_and_motion": "Zn 100%"}], "optical_modes_by_where_symmetry_allows_them": {"Raman": "3A1g + 5B1g + 3B2g + 8Eg", "infrared": "6A2u + 10Eu", "neither Raman nor infrared": "4A1u + 3A2g + 4B1u + 5B2u"}}, "ground_state": {"method": "r²SCAN", "program": "dft", "energy_above_hull_meV_per_atom": 3, "magnetic_order": "none"}, "notes_on_the_results": {"notes": ["In r²SCAN the crystal has no gap, so any laser would be in resonance.", "A separate calculation of its harmonic spectrum, by frozen waves, found no imaginary mode at its own wavevectors."]}, "run_times": {"this_property": ["r²SCAN DFPT Γ-point phonons with their ground state (24 atoms, 256 k-points): 64 min on 16 vCPUs (AMD EPYC)."]}}